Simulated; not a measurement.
{"material": "amorphous Sn₆₆Zn₂₉Si₅ oxide", "nominal_atomic_percent": {"O": 63.1, "Si": 1.85, "Sn": 24.35, "Zn": 10.7}, "how_its_cells_were_made": "The learned potential PET-MAD-S 1.6 cooled 6 melts of about 99 atoms (starting temperature 3300 to 4100 K) at 73 to 89 K/ps, with its pressure corrected to DFT's, to 45% of their starting temperature, and then to 300 K in a few ps. VASP, in r²SCAN+rVV10 without spin, then relaxed each glass's atoms and volume at 0 K. Springs kept the hot anions from pairing. So fast a quench leaves more disorder than a real glass has, and the composition may really crystallise or unmix.", "cell": "Number 5 of 6. One cell's values scatter about the glass's.", "atoms_in_the_cell": {"O": 62, "Si": 2, "Sn": 24, "Zn": 10}, "structure": {"method": "A learned potential's quench, last relaxed in r²SCAN+rVV10 by our DFT code.", "cubic_cell_side_angstrom": 10.781, "positions_angstrom": {"O": [[6.31, 8.69, 1.46], [10.45, 10.23, 10.24], [8.85, 6.96, 3.11], [1.06, 8.44, 7.13], [8.86, 6.24, 6.69], [10.34, 3.23, 6.14], [6.18, 8.94, 6.91], [1.47, 0.15, 8.2], [7.0, 9.36, 9.64], [4.17, 5.5, 10.21], [2.39, 2.65, 5.82], [7.91, 2.94, 1.95], [6.03, 1.28, 9.51], [3.09, 4.76, 7.39], [9.68, 4.86, 1.3], [7.54, 1.95, 4.68], [9.31, 8.75, 7.82], [2.22, 0.7, 0.06], [8.75, 4.37, 3.94], [6.05, 5.1, 3.05], [4.97, 2.89, 7.08], [3.15, 7.46, 8.57], [1.12, 10.64, 5.23], [9.83, 5.45, 8.95], [4.35, 0.12, 5.66], [3.46, 3.79, 1.98], [7.26, 6.69, 8.78], [0.62, 10.01, 2.11], [3.68, 6.39, 2.13], [5.92, 0.28, 2.89], [0.97, 3.41, 3.09], [6.71, 5.92, 0.74], [3.96, 9.24, 2.77], [6.37, 4.1, 9.31], [3.11, 5.16, 4.41], [2.91, 1.03, 2.98], [5.62, 5.26, 5.58], [8.9, 8.24, 0.42], [9.45, 0.06, 5.69], [6.02, 7.97, 4.18], [9.79, 1.38, 3.23], [8.52, 9.96, 3.12], [7.12, 0.86, 7.05], [0.5, 7.31, 1.96], [10.56, 8.4, 4.39], [1.53, 5.22, 0.45], [7.84, 0.77, 0.72], [7.75, 3.65, 6.65], [9.8, 1.03, 8.14], [8.71, 3.35, 9.64], [4.18, 10.41, 8.64], [5.48, 2.9, 0.86], [0.82, 5.72, 6.78], [0.58, 7.33, 9.71], [3.63, 7.63, 5.37], [10.68, 2.43, 0.48], [2.26, 8.65, 0.33], [0.42, 5.86, 3.95], [4.5, 10.61, 0.79], [3.32, 2.76, 9.53], [5.08, 2.76, 4.36], [0.8, 3.16, 8.93]], "Si": [[10.45, 7.17, 3.35], [5.29, 9.82, 2.01]], "Sn": [[7.22, 2.52, 10.69], [7.98, 4.84, 8.29], [2.55, 10.23, 1.67], [0.54, 1.21, 9.73], [1.21, 3.76, 7.11], [10.59, 4.28, 10.4], [10.37, 10.31, 3.88], [0.12, 8.57, 0.5], [4.08, 1.06, 10.05], [2.52, 6.76, 10.3], [4.02, 3.94, 5.67], [6.14, 10.41, 8.23], [1.99, 5.03, 2.63], [8.81, 1.85, 6.5], [4.66, 6.54, 4.03], [9.94, 3.2, 2.45], [10.68, 10.14, 7.15], [4.96, 4.9, 1.24], [6.92, 3.95, 4.63], [10.46, 7.07, 7.87], [4.5, 4.04, 8.71], [7.12, 7.6, 10.57], [7.8, 1.0, 2.76], [2.72, 0.88, 4.93]], "Zn": [[5.78, 1.44, 5.79], [7.55, 8.34, 3.15], [8.02, 5.48, 2.18], [4.94, 9.05, 5.44], [2.58, 9.3, 8.42], [7.65, 7.8, 7.11], [9.93, 5.12, 5.34], [4.45, 2.21, 2.52], [2.53, 6.91, 6.71], [8.55, 10.15, 10.49]]}}, "density": {"method": "The volume that VASP's r²SCAN+rVV10 gave after the learned potential's quench.", "known_error": "It was 4% from the measured density (root mean square) in 45 oxide glasses and dense films.", "g_per_cm3": 6.03}, "thermal_conductivity": {"method": "Calculated by the harmonic theory of Allen and Feldman, in r²SCAN+rVV10 without spin, by our plane-wave PAW DFT code. That relaxed the cell's atoms again at its volume, to 0.003 eV/Å, and found its force constants by perturbation theory, at 500 eV and Γ. They were interpolated to 4×4×4 wavevectors, with the long-ranged forces of the Born charges. A mode's diffusivity sums its couplings to the others by the heat flux, and we gave that sum's delta function a Gaussian's standard deviation of 1.1 meV, which is four spacings of the lower half of the modes. The modes have Bose–Einstein statistics, and the structure is frozen at every temperature. Anharmonicity, the long free paths of sound waves, any electrons' heat and a film's interfaces are left out.", "known_error": "It usually reads low, and it failed its check on films. For about 55 bulk oxide glasses at room temperature, it gave a median 0.8 of the measured value, and 0.65 to 1.1 for eight in ten. About a quarter of those were measured as diffusivities, which we multiplied by our own heat capacities. For 19 oxide and nitride films the median was 0.8 too, but that range was 0.5 to 1.6, and it predicted the changes between one laboratory's films no better than assuming none. In–Zn and In–Ga–Zn oxides read 0.45 to 0.75, and no oxide of Hf or Zr could be checked. Other temperatures are nearly unchecked, and the cold values can be much lower still, as Si₃N₄'s was at 100 K.", "at_300_k_w_per_m_k": 0.77, "along_x_y_and_z_at_300_k_w_per_m_k": [0.84, 0.787, 0.682], "by_temperature_w_per_m_k": {"100 K": 0.43, "150 K": 0.569, "200 K": 0.662, "250 K": 0.725, "300 K": 0.77, "400 K": 0.824, "500 K": 0.853, "600 K": 0.871}}, "dielectric_response": {"method": "Perturbation theory in r²SCAN+rVV10 by our DFT code, on a shifted 2×2×2 mesh, with the ions' part from the harmonic modes at Γ. One soft mode can dominate that part in a cell.", "known_error": "These weren't themselves checked against measurements. In 356 oxide cells both constants were a median 2% above those of a method in VASP, whose static constant erred by about 25% against measured oxides. That one was 1.6 to 1.8 times too high for five of nine films with much La or Zr, and only 0.4 to 0.6 of the four highest measured constants, those of Nb₂O₅, SrTa₂O₆, LaLuO₃ and a bismuth borate.", "electronic_dielectric_constant": 4.11, "static_dielectric_constant": 12.4, "mean_born_charges_e": {"O": -2.02, "Si": 3.31, "Sn": 4.01, "Zn": 2.22}}, "run_times": ["r²SCAN+rVV10 relaxation, perturbation theory with a field and Allen–Feldman sums in our DFT code (98 atoms): 559 s on 16 vCPUs (AMD EPYC)."]}